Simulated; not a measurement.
{"formula": "Na2PaBr6", "space_group": "P-31c", "property": "effective masses", "method": {"name": "r²SCAN+rVV10 without spin–orbit coupling or phonons, as the bare bands' conductivity masses, averaged over each edge's carriers at 300 K", "program": "The DFT code and BoltzTraP2 26.3.1"}, "notes": ["A carrier's mass is the harmonic mean over directions.", "The distance to the next band is the least at one k-point, among the states within 0.1 eV of the edge.", "A density-of-states mass is that of one band with both spins which would hold as many carriers.", "The moments are held in their order, which a real crystal may have lost at 300 K. Another order, even of nearly the same energy, can halve or double a heavy mass.", "Values are capped at 50 mₑ. A heavier mass is only rough, and the interpolation's noise can make it far too light.", "In reality an actinide's 5f bands are much changed by spin–orbit coupling and by correlation, which are left out, so the figures for any edge that is made of them are only a rough guide.", "The remaining notes are on the crystal's structure and ground state.", "Few compounds of Pa have been made, so a missing competing phase is likelier than usual.", "A partly filled 5f shell has several states in r²SCAN, and a calculation can end in one that is up to 0.1 eV per atom above the lowest, with another gap and another ranking of the magnetic orders.", "r²SCAN puts the filled 5f levels of protactinium too high and the empty ones too low, so the real gap may be much wider than r²SCAN's, as it was by 1.5 to 2 eV in our tests of three dioxides.", "With spin–orbit coupling a gap in r²SCAN+rVV10 is usually too narrow, so it needn't be nearer the real one than the gap without.", "r²SCAN+rVV10 can choose the wrong magnetic order, or give one to a crystal that really has none."], "caution": "Some of these results are doubtful; see the notes after them.", "structure": {"cell": {"a": 7.276, "c": 12.608}, "sites": [["Na", "2a", 0, 0, 0.25], ["Na", "2c", "1/3", "2/3", 0.25], ["Pa", "2d", "2/3", "1/3", 0.25], ["Br", "12i", 0.0153, 0.3477, 0.6238]], "relaxed_in": "r²SCAN+rVV10", "starting_structure": "a guess, made by putting other elements into another crystal's structure, and relaxing or resizing it with learned potentials"}, "values": {"electron_mass_mₑ": "over 50", "electron_masses_by_direction_mₑ": {"in the ab plane": "over 50", "along c": 42}, "electron_density_of_states_mass_mₑ": 23, "effective_density_of_conduction_states_at_300_K_per_cm3": 2.7e+21, "conduction_bottom_at": "L", "distance_to_the_next_conduction_band_of_its_spin_eV": 0.0, "distance_to_the_conduction_bottom_of_the_other_spin_eV": 0.38, "hole_mass_mₑ": "over 50", "hole_masses_by_direction_mₑ": {"in the ab plane": "over 50", "along c": "over 50"}, "hole_density_of_states_mass_mₑ": 25, "effective_density_of_valence_states_at_300_K_per_cm3": 3.1e+21, "valence_top_at": "Γ", "distance_to_the_next_valence_band_of_its_spin_eV": 0.0, "distance_to_the_valence_top_of_the_other_spin_eV": 2.4}, "ground_state": {"method": "r²SCAN+rVV10", "program": "dft", "energy_above_hull_meV_per_atom": 0, "magnetic_order": "ferromagnetic", "kind_of_order_is_decided_in_this_method": false}, "notes_on_the_results": {"notes": ["Electrons, whose edge lies at L: 67 mₑ in the ab plane and 42.4 along c, with a harmonic mean of 56. Their density-of-states mass, that of one band with both spins which would hold as many carriers as all their valleys do, is 22.6 mₑ. Two bands of one spin meet at the edge, to within 5 meV. The other spin's edge lies about 0.38 eV higher.", "The valence band comes within 0.02 eV of its top at L too.", "Holes, whose edge lies at Γ: 13000 mₑ in the ab plane and 20000 along c, with a harmonic mean of 15000. Their band comes within 0.02 eV of that edge at L, where the gap counts as direct. Their density-of-states mass, that of one band with both spins which would hold as many carriers as all their valleys do, is 24.9 mₑ. Two bands of one spin meet at the edge, to within 5 meV. The other spin's edge lies about 2.40 eV lower.", "HSE06 puts the conduction bottom at M, so the electrons' masses may differ from these.", "HSE06 puts the valence top at M, so the holes' masses may differ from these.", "The gap of these bands, 1.29 eV, is well under HSE06's, 3.39, so their edges may be other states than the real ones, or have other shapes.", "The interpolation failed our checks on a uniform k-mesh of 144 points, so these masses are from one of 320, with any finer points near the band edges.", "The remaining notes are on the crystal's structure and ground state.", "The ground state's moments on protactinium are the spins alone, without the orbital moments that spin–orbit coupling brings. The real moments on protactinium, and their order, may be quite different, or they may vanish.", "The magnetic order is undecided, since the lowest states are too close to rank with confidence. The spins lie 7.3 Å or more apart and hardly couple, so they would be paramagnetic at all but the lowest temperatures."], "on_the_method": {"known_error": "We have no test on magnets or on bands as narrow as its electrons' and holes', whose masses depend strongly on the functional, and whose real carriers often hop as small polarons."}}, "run_times": {"this_property": ["r²SCAN+rVV10 single point with band energies, 11 runs (18 atoms, 75 k-points, spin-polarised): from 13 s (bands at 1 k-point) to 3.3 min (bands at 320 k-points) on 16 vCPUs (Intel Xeon), summing to 11 min.", "BoltzTraP2, band interpolation and Boltzmann transport, 2 runs (18 atoms, 20 bands): 5 s (27 irreducible k-points) and 6 s (92 irreducible k-points) on 4 vCPUs (AMD EPYC).", "Together these used 3.0 vCPU-hours."]}}